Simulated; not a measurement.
{"formula": "Bi2W2O9", "space_group": "Pbcn", "property": "point defect", "of": {"defect": "interstitial Bi"}, "method": {"name": "r²SCAN supercell at one k-point, searched from several starting structures in PBEsol, relaxed in VASP, given its energies by single points in our DFT code, corrected for its size, and set against HSE06's band edges", "program": "VASP 6.6.1 for the supercells' structures, with our DFT code for their energies, our DFT code for the band edges and the permittivity, and pydefect 0.10.1 for the correction", "known_error": "This sort of defect wasn't checked systematically, but donors' levels deeper than 0.1 eV were 0.4 eV from measured ones on average, and anion vacancies' 0.6 eV; formation energies were 0.5 eV off for Schottky and Frenkel pairs, nearly all in halides, and a like calculation of neutral oxygen vacancies was 0.8 eV off. All those tests but the oxygen vacancies' had VASP's energies for the supercells, and not our DFT code's. The cells weren't relaxed again in our DFT code, which would usually change the energies only slightly."}, "notes": ["Charges from +3 to −1 were calculated, in a supercell of 208 atoms whose images lie 10.9 Å apart. There, at one mean-value k-point, away from Γ, VASP relaxed 18 defect structures with PBEsol, and then, with r²SCAN, the best at each charge that the defect held. A relaxation stops, often at its first step in the second functional, once it is predicted to gain under 4 meV more in the first or 8 meV in the second, and that gain is counted. One that runs out of steps may have up to 50 meV left. The size correction (after Kumagai and Oba) uses a static permittivity of 31 to 56 by axis.", "Each charge's spin was chosen at a k-point that splits degenerate levels, and in PBEsol unless another came close there, so a higher one may be the true one. Only its likeliest places were calculated, so a lower one may have been missed. Only the nearest neighbours are listed, so longer bonds may be left out. In such a compound of Bi and W, HSE06's gap may be too wide as well as too narrow, and the levels' depths err with it. The edges' error also passes into the formation energies of charged states, and of those with a shallow or localised carrier."], "caution": "Some of these results are doubtful; see the notes after them.", "values": {"host_band_gap_eV": 3.57, "stable_charges": null, "transition_levels": [{"charges": "+3/+2", "above_valence_band_eV": null, "below_conduction_band_eV": null}], "formation_energy_with_fermi_level_at_valence_band_top_eV": {"+3": -6.31, "+2": null}, "formation_energy_with_fermi_level_in_mid_gap_eV": -0.96, "growth_for_these_energies": {"favours_the_defect": "most", "chemical_potentials_from_elements_at_0_K_eV": {"Bi": 0.0}, "in_equilibrium_with": ["elemental Bi"]}, "opposite_growth": {"chemical_potentials_from_elements_at_0_K_eV": {"Bi": -2.05}, "in_equilibrium_with": ["O₂ gas at 1000 K and 1 bar", "solid WO₃ from the Materials Project"], "adds_to_formation_energy_eV": 2.05}}, "structure": {"cell": {"a": 23.837, "b": 5.437, "c": 5.458}, "sites": [["Bi", "8d", 0.1963, 0.2282, 0.134], ["W", "8d", 0.0764, 0.2543, 0.6666], ["O", "4c", 0, 0.6911, 0.25], ["O", "8d", 0.0655, 0.0423, 0.4256], ["O", "8d", 0.0879, 0.4695, 0.9937], ["O", "8d", 0.1514, 0.1809, 0.7269], ["O", "8d", 0.2498, 0.0121, 0.414]], "relaxed_in": "r²SCAN", "starting_structure": "a measured one from the Crystallography Open Database"}, "ground_state": {"method": "r²SCAN", "program": "our DFT code", "energy_above_hull_meV_per_atom": 0, "magnetic_order": "none"}, "notes_on_the_results": {"notes": ["Aligned by the mean electrostatic potential, HSE06's valence-band top lies 0.51 eV below r²SCAN's, and its conduction-band bottom 0.33 eV above r²SCAN's, whose gap is 2.73 eV with the supercell's settings. These values leave out spin–orbit coupling, which narrows the ground state's gap by 0.09 eV. Unless it is said below, a deep level stays put while those edges move, so its depth changes by that edge's shift.", "The formation energies and levels are from single points in our DFT code with r²SCAN, at the same k-point, on the structures that VASP relaxed: the perfect cell's and the defect's at charges of +3, +2, +1, 0 and −1. The elements' energies are our DFT code's too, as the chemical potentials are. The structures, the spins, the orbitals that decide which states count, the trapped electron's binding and the relaxation that follows a capture are VASP's. So are r²SCAN's own gap and band edges above.", "The level (+3/+2) isn't settled: at a charge of +2, the search for a trapped electron found only one that has at most a quarter of its orbital on any one atom, and whose depth this method can't give. Such a carrier can still be a small polaron that one atom shares with its neighbours. By r²SCAN or r²SCAN+rVV10, with the self-interaction taken out, most that we examined had over two thirds of their orbital on seven atoms. Whatever that state's energy, the charges +3 and +1 cross 2.73 eV above the valence-band top and 0.84 eV below the conduction-band bottom. It isn't clear whether one of its orbitals shifts with a band edge from r²SCAN to HSE06, which leaves its acceptor level (between 2.89 and 3.22 eV above the valence-band top) unsettled.", "At a charge of +3, it has 8 O at 2.32 to 2.80 Å. At a charge of 0, with one unpaired electron and 78% of the atoms' spin on seven W, it has 6 O at 2.31 to 2.43 Å. At a charge of −1, it has 8 O at 2.34 to 2.85 Å.", "At a charge of 0 the defect can capture a hole from the valence-band top, which frees 2.67 eV. Its luminescence isn't settled, since its level (+1/0) turns on whether one of its orbitals moves with a band edge, which is in doubt, so these numbers are only for information. The atoms then move, by 4.2 amu^½ Å in mass-weighted distance, and give 0.44 eV to phonons, so the emission peaks at 2.24 eV. Of that relaxation, 0.11 eV is the correction for the cell's size, mostly for the ions' polarisation beyond it. The motion and its forces are only those within the cell. By the forces that set off that motion, the phonons' mean energy is 60 meV, and so the Huang–Rhys factor is 7.3. That makes the band 0.38 eV wide at half its height in the cold, and 0.42 eV at 300 K. The two states' parabolas cross 2.9 eV up, which is the classical barrier to capture without light. Any error in HSE06's gap passes into these energies. This capture is at the level (+1/0), 2.67 eV above the valence-band top and 0.89 eV below the conduction-band bottom. That isn't among the levels above, since the state at a charge of +1 misses being stable by 0.04 eV where it comes nearest. In that state, with two unpaired electrons, it has 6 O at 2.31 to 2.48 Å.", "The search stops at a charge of +3, though the defect has more electrons to lose. So a level may be missing, and the formation energy too high where the Fermi level is low.", "These further numbers aren't settled. A state at a charge of +2 isn't counted, since a carrier might trap itself more deeply. If it is counted, then by r²SCAN's own states, at +3, +2, +1, 0 and −1, (+3/+2) lies 0.97 eV below the conduction-band bottom, and (+2/0) lies 0.80 eV below the conduction-band bottom. At a charge of +2 the search for a trapped electron found one that is bound by 0.92 eV, but only 21% of it lies on its leading atom. The distortion that traps the electron costs 0.99 eV, so that its light would peak at 1.66 eV.", "Whether a charge more negative than +2 is stable isn't known, since that turns on an energy that this method can't give.", "These numbers aren't settled, and are only for information. The charges that came out stable are +3, 0 and −1. With the Fermi level at the valence-band top, the formation energy came out at −2.83 eV or less at a charge of +2, −0.85 eV at +1, 1.83 eV at 0 and 4.72 eV at −1. A bound isn't a run's energy, but that of the next charge with a weakly bound carrier added. Counted from the valence-band top, the runs put the level (+3/0) at 2.71 eV and the level (0/−1) at 2.89 eV.", "O₂ is taken as no richer than at 1000 K and 1 bar, and all else is at 0 K. With the Fermi level less than 2.10 eV above the valence-band top its energy is below zero, so it would form until it had pushed the Fermi level back.", "The remaining notes are on the crystal's structure and ground state.", "Without spin–orbit coupling, a wide gap in r²SCAN of an oxide of Bi is typically within about 10% of the measured edge of absorption."]}, "run_times": {"this_property": ["Our DFT code, r²SCAN single point, 4 runs: from 34 s (52 atoms, 18 k-points) to 11 min (209 atoms, 1 k-point, charged cell) on 4 vCPUs, summing to 20 min.", "Our DFT code, r²SCAN single point, 3 runs (209 atoms, 1 k-point, spin-polarised): from 96 s to 6.0 min (both of those: charged cell) on 16 vCPUs (Intel Xeon), summing to 9.3 min.", "Our DFT code, HSE06 single point with band energies (52 atoms, 18 k-points, bands at 4 k-points): 5.3 min on 32 vCPUs (AMD EPYC).", "Our DFT code, r²SCAN single point with band energies (52 atoms, 30 k-points, bands at 4 k-points): 18 s on 16 vCPUs (AMD EPYC).", "Our DFT code, r²SCAN DFPT Γ-point phonons, permittivity and Born charges with their ground state (52 atoms, 24 k-points, further k-points of its own for the field's response): 6.8 min on 16 vCPUs (AMD EPYC).", "pydefect, finite-size charge corrections, 30 runs: 3 to 12 s each on 4 vCPUs, summing to 2.4 min.", "Its runs, timed or not, include those on the perfect crystal, and any on an element, but not those behind its hull of competing phases."]}}